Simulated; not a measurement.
{"formula": "MgSiP2", "space_group": "I-42d", "property": "relaxed structure and ground state", "method": {"name": "r²SCAN0", "program": "dft", "in_general": "The crystal is relaxed with density functional theory in a plane-wave PAW code, using r²SCAN0, a hybrid of r²SCAN with a quarter of exact exchange, with spin. DFT starts from a learned potential's guess (PET-MAD or PET-OMat) where that lies near the starting structure, and from the starting structure too where the guess goes far. A few collinear magnetic orders are tried wherever a moment survives, and the relaxation keeps the starting symmetry unless such an order lowers it. All this is at 0 K, for perfectly ordered crystals, without zero-point energy, spin–orbit coupling, a Hubbard U or long-range dispersion forces. Here r²SCAN relaxes each crystal first and searches its magnetic orders. r²SCAN0 then relaxes it again on a coarser k-mesh, and its energy is corrected to the usual mesh by the change that r²SCAN shows between the two. In HSE06, where we tested it, that leaves an error of about 2 meV per atom in an insulator, and up to 20 in a metal. Where both functionals give a crystal no moments and a gap of over 0.15 eV, and r²SCAN shows that the coarser mesh displaces its structure, that is corrected in the same way."}, "values": {"volume_Å3_per_atom": 20.64, "density_g_per_cm3": 2.3, "formation_energy_eV_per_atom": -0.554, "band_gap_eV": 2.8, "least_direct_gap_eV": 2.8, "magnetic_order": "none"}, "structure": {"cell": {"a": 5.704, "c": 10.152}, "sites": [["Mg", "4a", 0, 0, 0], ["Si", "4b", 0, 0, 0.5], ["P", "8d", 0.2932, 0.25, 0.125]], "relaxed_in": "r²SCAN0", "starting_structure": "a calculated one from the Open Quantum Materials Database", "before_relaxation": {"space_group": "I-42d", "cell": {"a": 5.737, "c": 10.253}, "sites": [["Mg", "4a", 0, 0, 0], ["Si", "4b", 0, 0, 0.5], ["P", "8d", 0.2911, 0.25, 0.125]]}}, "notes_on_the_results": {"notes": ["Relaxed MgSiP₂: space group I-42d, 8 atoms in the primitive cell, 20.64 Å³ per atom, 2.30 g/cm³", "Neighbours: Mg has 4 P at 2.54 Å [MgP₄ tetrahedron, angles 104 to 120°]. Si has 4 P at 2.24 Å [SiP₄ tetrahedron]. P has 2 Si at 2.24 Å (117° apart) and 2 Mg at 2.54 Å. The shortest Mg–Mg distance is 3.82 Å, Mg–Si 3.82 Å and Si–Si 3.82 Å.", "Formation energy: −0.554 eV per atom, from hcp Mg (space group P6_3/mmc), Si (space group Fd-3m) and black P (space group Cmce; measured enthalpies start from red P or else from white P, which lies higher).", "Magnetism: no moments.", "r²SCAN had relaxed the crystal to 20.86 Å³ per atom.", "Band gap (r²SCAN0): 2.80 eV, direct, at Γ. On this structure r²SCAN's gap is 1.60 eV, and direct."]}, "run_times": {"this_calculation": ["r²SCAN single point, 4 runs (8 atoms): from 5 s to 14 s (both of those: 245 k-points) on 4 vCPUs, summing to 36 s.", "r²SCAN relaxation (8 atoms, 75 k-points, 4 steps): 11 s on 4 vCPUs (AMD EPYC).", "r²SCAN0 relaxation (8 atoms, 32 k-points, 4 steps): 44 s on 16 vCPUs (Intel Xeon).", "r²SCAN single point with band energies, 2 runs (8 atoms, 75 k-points): 9 s (bands at 3 k-points) and 14 s (bands at 50 k-points) on 4 vCPUs (Intel Xeon).", "r²SCAN0 single point with band energies (8 atoms, 75 k-points, bands at 2 k-points): 22 s on 16 vCPUs (AMD EPYC).", "Together these used 22 vCPU-minutes."]}}